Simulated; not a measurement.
{"formula": "Ag2HfS3", "space_group": "Cmce", "property": "electric field gradients and quadrupole couplings", "method": {"name": "r²SCAN", "program": "dft", "known_error": "In our tests on 74 crystals, 83 quadrupole couplings of various elements lay typically 10% from the measured ones, and within 25% four times in five, though small ones can be far off."}, "notes": ["The gradients are for atoms at rest. Vzz is the tensor's principal value of largest size. A coupling is the size of eQVzz/h, for the isotope's tabulated quadrupole moment Q (Stone, IAEA, INDC(NDS)-0833, 2021). A site's number counts its element's sites in the structure's order.", "Spin–orbit coupling is left out, which can move the gradients at and beside Hf. In our tests it moved some heavy elements' by next to nothing, and Bi's in Bi₂Se₃ by over half.", "The remaining notes are on the crystal's structure and ground state.", "r²SCAN puts Cu's and Ag's filled d levels too high, so such a compound's gap is typically 0.6 to 1.1 eV too narrow, and can close."], "caution": "Some of these results are doubtful; see the notes after them.", "structure": {"cell": {"a": 11.469, "b": 6.66, "c": 12.773}, "sites": [["Ag", "8e", 0.25, 0.1003, 0.25], ["Ag", "8f", 0, 0.0245, 0.1842], ["Hf", "8d", 0.337, 0, 0], ["S", "8f", 0, 0.1137, 0.623], ["S", "16g", 0.174, 0.1727, 0.8962]], "relaxed_in": "r²SCAN", "starting_structure": "a measured one from the Crystallography Open Database"}, "values": {"sites": {"Ag1": {"Vzz_1e21_V_per_m2": 7.95, "asymmetry": 0.57}, "Ag2": {"Vzz_1e21_V_per_m2": -4.28, "asymmetry": 0.27}, "Hf": {"Vzz_1e21_V_per_m2": -3.36, "asymmetry": 0.94, "isotope": "177Hf", "quadrupole_coupling_size_MHz": 273, "highest_NQR_line_MHz": 53.0}, "S1": {"Vzz_1e21_V_per_m2": 2.45, "asymmetry": 0.71, "Vzz_axis": "at 34° to its shortest bond (to Ag)", "isotope": "33S", "quadrupole_coupling_size_MHz": 4.12, "highest_NQR_line_MHz": 2.22}, "S2": {"Vzz_1e21_V_per_m2": -2.55, "asymmetry": 0.08, "Vzz_axis": "at 74° to its shortest bond (to Hf)", "isotope": "33S", "quadrupole_coupling_size_MHz": 4.28, "highest_NQR_line_MHz": 2.14}}}, "ground_state": {"method": "r²SCAN", "program": "dft", "energy_above_hull_meV_per_atom": 7, "magnetic_order": "none"}, "notes_on_the_results": {"notes": ["By Löwdin's projections, S1's p orbital along the axis of Vzz holds 1.58 electrons, and the two across it 1.63 each on average; S2's p orbital along the axis of Vzz holds 1.63 electrons, and the two across it 1.60 each on average. These counts move charge from anions to cations, so they compare only between sites with like neighbours, and to about 0.03 electron. In our tests an imbalance of under 0.2 electron followed the gradient poorly.", "Where the asymmetry is near 1, Vzz's sign and axis say little."]}, "run_times": {"this_property": ["r²SCAN single point with electric field gradients (24 atoms, 108 k-points): 15 s on 16 vCPUs (AMD EPYC).", "r²SCAN single point (24 atoms, 108 k-points): 22 s on 16 vCPUs (AMD EPYC).", "Together these used 9.9 vCPU-minutes."]}}